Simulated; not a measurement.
{"material": "La₅Si₃ on diamond(001)", "family": "contacts to diamond", "design": {"semiconductor": "diamond", "face": "(001)", "contact": "La5Si3", "termination": null}, "name": "La₅Si₃ on diamond(001)", "semiconductor": "diamond", "semiconductor_face": "(001)", "contact": "La5Si3", "contact_structure": "relaxed from COD 1531377", "contact_space_group": "I4/mcm", "spin": "none, so any magnetic order is left out", "terminating_element": null, "segregated_element": null, "method": "Periodic cells of alternating semiconductor and contact, each with two interfaces and its own orientation of the contact, which takes the strain. The learned potential PET-MAD chose each cell's endings and arrangement. Our DFT code then relaxed all but the semiconductor's middle in r²SCAN (PAW, 480 eV). A barrier joins r²SCAN's Fermi level to the bulk's HSE06 band edges through the electrostatic potential in that middle, with spin–orbit coupling in the valence edge. It and the interface energy are means of the cell's two interfaces. The interface energy is against the bulk semiconductor and the strained contact, whose strain energy is the learned potential's, at the chemical potentials given, which are in the middle of any range that is left free, and against the pure element for any added atoms. That with no reservoir has each cell at the potentials that favour it least, of those that the two crystals allow. A relaxation has settled once its forces are under 0.12 eV/Å and the next step promises under 0.03 eV, or once they are under 0.35 eV/Å and two steps have gained under 0.03 eV.", "check_against_measurements": {"summary": "This method failed its comparison with measurements on such contacts. Against published hole barriers of 38 contacts on bare or terminated diamond, it was 0.62 eV off (root mean square), and 0.31 eV too high on average. The difference between two contacts or terminations was 0.66 eV off, which ties with the 0.67 eV of predicting none. Compounds and interface energies are unchecked. That comparison came before terminated faces were made to keep their order, and a rerun of most of those cases was no better. The calculated gap is 5.30 eV, against a measured 5.47 (as quoted by Baumann and Nemanich, Journal of Applied Physics 83, 2072, 1998). So these values are this method's, and aren't known to be a real contact's.", "properties": {}}, "notes": ["with one cell, the barrier is that of the arrangement found, and another search could give a different one", "every interface is clean and at 0 K; the search lets the outer 3 to 4 Å of each crystal mix, which for a reactive metal can take up most or all of the contact, as that may be only 11 Å thick", "the search is short and can miss the lowest arrangement, and the barriers have no image lowering or band bending", "the k-mesh is shifted to leave out the zone's centre, so states at a band's very edge aren't sampled; a negative barrier means that the Fermi level lies in the band, and its size is rough", "VASP supplied the band edges' small steps from the k-mesh to the true extrema, and the spin–orbit shift"], "electron_barrier_eV": 4.19, "hole_barrier_eV": 1.11, "hse06_band_gap_eV": 5.3, "interface_energy_J_per_m2": 3.45, "interface_energy_with_no_reservoir_J_per_m2": 3.57, "values_are": "means over the cells", "cells_without_a_result": 0, "barrier_standard_error_eV": 0.14, "barrier_standard_error_is": "from the 0.14 eV by which such a contact's cells usually scatter", "chemical_potentials_against_the_elements_eV": {"C": 0.0, "La": -0.54, "Si": -0.9}, "cells": [{"contact_face": "(001)", "contact_strains_percent": [-6.3, -6.3], "area_angstrom2": 57.1, "formula": "C161La20Si11", "electron_barrier_eV": 4.19, "hole_barrier_eV": 1.11, "interface_energy_J_per_m2": 3.45, "rough_electron_barriers_at_the_semiconductors_upper_and_lower_faces_from_the_field_in_its_middle_eV": [4.25, 4.13], "k_mesh": [4, 4, 1], "largest_force_eV_per_angstrom": 0.275, "relaxation_settled": true, "thickest_mixed_layer_angstrom": 0.0, "contact_atoms": 31, "contact_atoms_over_3.6_angstrom_from_the_semiconductors": 21, "structure_from_the_learned_potential": {"lattice_angstrom": [[7.553, 0.0, 0.0], [0.0, 7.553, 0.0], [0.622, 2.347, 31.131]], "species": ["La", "Si", "Si", "Si", "Si", "La", "La", "La", "La", "C", "La", "C", "C", "C", "C", "C", "C", "C", "C", "C", "C", "C", "C", "C", "C", "C", "C", "C", "C", "C", "C", "C", "C", "C", "C", "C", "C", "C", "C", "C", "C", "C", "C", "C", "C", "C", "C", "C", "C", "C", "C", "C", "C", "C", "C", "C", "C", "C", "C", "C", "C", "C", "C", "C", "C", "C", "C", "C", "C", "C", "C", "C", "C", "C", "C", "C", "C", "C", "C", "C", "C", "C", "C", "C", "C", "C", "C", "C", "C", "C", "C", "C", "C", "C", "C", "C", "C", "C", "C", "C", "C", "C", "C", "C", "C", "C", "C", "C", "C", "C", "C", "C", "C", "C", "C", "C", "C", "C", "C", "C", "C", "C", "C", "C", "C", "C", "C", "C", "C", "C", "C", "C", "C", "C", "C", "C", "C", "C", "C", "C", "C", "C", "C", "C", "C", "C", "C", "C", "C", "C", "C", "C", "C", "C", "C", "C", "C", "C", "C", "C", "C", "C", "C", "C", "C", "C", "C", "C", "C", "C", "C", "Si", "La", "La", "La", "La", "La", "Si", "Si", "Si", "Si", "La", "La", "La", "La", "La", "Si", "Si", "La", "La", "La", "La"], "cartesian_positions_angstrom": [[5.686, 1.321, -11.894], [4.801, 5.996, -11.323], [6.433, 4.223, -11.301], [2.804, 2.103, -11.242], [1.034, 0.532, -11.198], [1.935, 5.132, -11.043], [6.884, 6.469, -9.083], [0.579, 2.956, -8.988], [4.27, 3.646, -8.916], [2.141, 5.154, -8.584], [3.149, 0.04, -8.521], [2.446, 5.101, -7.237], [2.52, 2.437, -7.191], [5.505, -0.002, -7.043], [7.075, 5.012, -7.028], [5.5, 5.043, -7.019], [5.536, 2.506, -7.007], [7.142, 0.037, -7.002], [7.066, 2.488, -6.939], [2.524, 3.762, -6.38], [2.53, 6.287, -6.288], [7.468, 6.3, -6.237], [5.145, 1.25, -6.233], [2.512, 1.39, -6.219], [5.131, 3.778, -6.221], [7.449, 3.775, -6.217], [5.146, 6.298, -6.219], [7.457, 1.251, -6.176], [1.26, 6.307, -5.423], [3.794, 6.297, -5.412], [3.791, 3.78, -5.41], [1.237, 3.789, -5.415], [3.796, 1.252, -5.404], [1.243, 1.261, -5.379], [6.3, 6.295, -5.231], [6.289, 3.785, -5.222], [6.288, 1.248, -5.21], [1.257, 5.044, -4.492], [3.783, 5.038, -4.484], [3.784, 7.554, -4.487], [1.258, 0.003, -4.485], [1.25, 2.535, -4.48], [3.788, 2.522, -4.487], [6.294, 5.039, -4.39], [6.289, 2.517, -4.392], [6.293, -0.002, -4.393], [0.0, 0.0, -3.561], [0.0, 2.518, -3.561], [0.0, 5.036, -3.561], [2.518, 0.0, -3.561], [2.518, 2.518, -3.561], [2.518, 5.036, -3.561], [5.036, 0.0, -3.561], [5.036, 2.518, -3.561], [5.036, 5.036, -3.561], [0.0, 1.259, -2.67], [0.0, 3.777, -2.67], [0.0, 6.294, -2.67], [2.518, 1.259, -2.67], [2.518, 3.777, -2.67], [2.518, 6.294, -2.67], [5.036, 1.259, -2.67], [5.036, 3.777, -2.67], [5.036, 6.294, -2.67], [1.259, 6.294, -1.78], [1.259, 1.259, -1.78], [1.259, 3.777, -1.78], [3.777, 6.294, -1.78], [3.777, 1.259, -1.78], [3.777, 3.777, -1.78], [6.294, 6.294, -1.78], [6.294, 1.259, -1.78], [6.294, 3.777, -1.78], [1.259, 7.553, -0.89], [1.259, 2.518, -0.89], [1.259, 5.036, -0.89], [3.777, 7.553, -0.89], [3.777, 2.518, -0.89], [3.777, 5.036, -0.89], [6.294, 7.553, -0.89], [6.294, 2.518, -0.89], [6.294, 5.036, -0.89], [2.518, 5.036, 0.0], [2.518, 0.0, 0.0], [2.518, 2.518, 0.0], [5.036, 5.036, 0.0], [5.036, 0.0, 0.0], [5.036, 2.518, 0.0], [7.553, 5.036, 0.0], [7.553, 0.0, 0.0], [7.553, 2.518, 0.0], [2.518, 6.294, 0.89], [2.518, 1.259, 0.89], [2.518, 3.777, 0.89], [5.036, 6.294, 0.89], [5.036, 1.259, 0.89], [5.036, 3.777, 0.89], [7.553, 6.294, 0.89], [7.553, 1.259, 0.89], [7.553, 3.777, 0.89], [3.777, 3.777, 1.78], [3.777, 6.294, 1.78], [3.777, 1.259, 1.78], [6.294, 3.777, 1.78], [6.294, 6.294, 1.78], [6.294, 1.259, 1.78], [1.259, 3.777, 1.78], [1.259, 6.294, 1.78], [1.259, 1.259, 1.78], [3.777, 5.036, 2.67], [3.777, 7.553, 2.67], [3.777, 2.518, 2.67], [6.294, 5.036, 2.67], [6.294, 7.553, 2.67], [6.294, 2.518, 2.67], [1.259, 5.036, 2.67], [1.259, 7.553, 2.67], [1.259, 2.518, 2.67], [5.036, 2.518, 3.561], [5.036, 5.036, 3.561], [5.036, 0.0, 3.561], [7.553, 2.518, 3.561], [7.553, 5.036, 3.561], [7.553, 0.0, 3.561], [2.518, 2.518, 3.561], [2.518, 5.036, 3.561], [2.518, 0.0, 3.561], [5.032, 1.26, 4.434], [2.508, 3.778, 4.437], [5.037, 6.29, 4.438], [2.515, 1.26, 4.436], [5.042, 3.78, 4.437], [2.505, 6.292, 4.44], [0.0, 6.293, 4.476], [7.558, 1.26, 4.478], [7.555, 3.776, 4.482], [3.769, 1.265, 5.281], [3.767, 6.288, 5.279], [3.771, 3.788, 5.273], [6.285, 6.298, 5.362], [6.281, 1.256, 5.357], [1.279, 1.263, 5.378], [1.274, 3.769, 5.386], [6.287, 3.773, 5.374], [1.266, 6.29, 5.386], [3.766, 7.542, 6.106], [3.774, 2.542, 6.103], [3.776, 5.04, 6.134], [6.271, 7.539, 6.27], [6.272, 2.505, 6.276], [6.279, 5.058, 6.283], [1.281, -0.005, 6.299], [1.268, 5.033, 6.315], [1.282, 2.51, 6.309], [4.943, 2.516, 7.058], [4.941, 0.001, 7.084], [4.95, 5.066, 7.109], [7.535, 0.069, 7.118], [2.622, 0.0, 7.132], [2.632, 2.529, 7.134], [2.62, 5.028, 7.149], [7.539, 4.975, 7.152], [0.001, 2.487, 7.252], [4.578, 1.273, 7.803], [4.651, 3.776, 7.906], [3.028, 1.265, 7.917], [4.618, 6.333, 7.944], [2.932, 6.308, 7.943], [2.99, 3.765, 7.968], [7.524, 1.144, 8.054], [7.503, 3.829, 8.081], [6.071, 3.703, 9.319], [0.13, 6.251, 9.449], [1.275, 2.368, 9.773], [3.716, 5.136, 10.092], [4.851, 1.033, 10.143], [6.28, 3.698, 12.334], [5.396, 6.606, 12.354], [3.292, 2.792, 12.27], [7.14, 0.683, 12.253], [1.616, 4.566, 12.237], [2.422, 7.468, 12.927], [0.002, 6.118, 14.593], [1.133, 2.374, 14.517], [3.807, 4.97, 14.501], [4.948, 1.24, 14.532], [2.473, 7.445, 16.122], [6.257, 3.675, 16.022], [0.081, 1.212, 17.653], [1.197, 5.03, 17.66], [3.765, 2.326, 17.571], [4.884, 6.15, 17.619]]}, "structure_relaxed_in_r2scan": {"lattice_angstrom": [[7.553, 0.0, 0.0], [0.0, 7.553, 0.0], [0.697, 2.286, 31.512]], "species": ["La", "Si", "Si", "Si", "Si", "La", "La", "La", "La", "C", "La", "C", "C", "C", "C", "C", "C", "C", "C", "C", "C", "C", "C", "C", "C", "C", "C", "C", "C", "C", "C", "C", "C", "C", "C", "C", "C", "C", "C", "C", "C", "C", "C", "C", "C", "C", "C", "C", "C", "C", "C", "C", "C", "C", "C", "C", "C", "C", "C", "C", "C", "C", "C", "C", "C", "C", "C", "C", "C", "C", "C", "C", "C", "C", "C", "C", "C", "C", "C", "C", "C", "C", "C", "C", "C", "C", "C", "C", "C", "C", "C", "C", "C", "C", "C", "C", "C", "C", "C", "C", "C", "C", "C", "C", "C", "C", "C", "C", "C", "C", "C", "C", "C", "C", "C", "C", "C", "C", "C", "C", "C", "C", "C", "C", "C", "C", "C", "C", "C", "C", "C", "C", "C", "C", "C", "C", "C", "C", "C", "C", "C", "C", "C", "C", "C", "C", "C", "C", "C", "C", "C", "C", "C", "C", "C", "C", "C", "C", "C", "C", "C", "C", "C", "C", "C", "C", "C", "C", "C", "C", "C", "Si", "La", "La", "La", "La", "La", "Si", "Si", "Si", "Si", "La", "La", "La", "La", "La", "Si", "Si", "La", "La", "La", "La"], "cartesian_positions_angstrom": [[5.615, 1.221, -11.921], [4.742, 5.929, -11.474], [6.421, 4.224, -11.506], [2.725, 2.25, -11.392], [0.988, 0.624, -11.32], [1.84, 5.251, -10.998], [6.797, 6.473, -9.085], [0.557, 2.975, -8.938], [4.304, 3.686, -8.898], [2.137, 5.197, -8.56], [3.179, 0.16, -8.569], [2.446, 5.13, -7.229], [2.52, 2.408, -7.263], [5.467, -0.008, -7.081], [7.059, 5.008, -7.051], [5.483, 5.049, -7.033], [5.54, 2.494, -7.0], [7.163, 0.037, -7.025], [7.058, 2.489, -6.921], [2.529, 3.757, -6.364], [2.525, 6.285, -6.248], [7.47, 6.302, -6.25], [5.138, 1.241, -6.24], [2.514, 1.364, -6.216], [5.133, 3.78, -6.223], [7.452, 3.778, -6.218], [5.132, 6.295, -6.231], [7.463, 1.249, -6.186], [1.248, 6.31, -5.417], [3.796, 6.3, -5.404], [3.795, 3.778, -5.42], [1.242, 3.783, -5.42], [3.795, 1.249, -5.408], [1.246, 1.257, -5.39], [6.299, 6.297, -5.25], [6.29, 3.78, -5.228], [6.285, 1.242, -5.219], [1.256, 5.036, -4.491], [3.784, 5.035, -4.483], [3.785, 7.553, -4.481], [1.251, 0.004, -4.479], [1.253, 2.53, -4.477], [3.787, 2.527, -4.485], [6.294, 5.038, -4.399], [6.29, 2.515, -4.391], [6.294, -0.006, -4.394], [0.0, 0.0, -3.561], [0.0, 2.518, -3.561], [0.0, 5.036, -3.561], [2.518, 0.0, -3.561], [2.518, 2.518, -3.561], [2.518, 5.036, -3.561], [5.036, 0.0, -3.561], [5.036, 2.518, -3.561], [5.036, 5.036, -3.561], [0.0, 1.259, -2.67], [0.0, 3.777, -2.67], [0.0, 6.294, -2.67], [2.518, 1.259, -2.67], [2.518, 3.777, -2.67], [2.518, 6.294, -2.67], [5.036, 1.259, -2.67], [5.036, 3.777, -2.67], [5.036, 6.294, -2.67], [1.259, 6.294, -1.78], [1.259, 1.259, -1.78], [1.259, 3.777, -1.78], [3.777, 6.294, -1.78], [3.777, 1.259, -1.78], [3.777, 3.777, -1.78], [6.294, 6.294, -1.78], [6.294, 1.259, -1.78], [6.294, 3.777, -1.78], [1.259, 7.553, -0.89], [1.259, 2.518, -0.89], [1.259, 5.036, -0.89], [3.777, 7.553, -0.89], [3.777, 2.518, -0.89], [3.777, 5.036, -0.89], [6.294, 7.553, -0.89], [6.294, 2.518, -0.89], [6.294, 5.036, -0.89], [2.518, 5.036, 0.0], [2.518, 0.0, 0.0], [2.518, 2.518, 0.0], [5.036, 5.036, 0.0], [5.036, 0.0, 0.0], [5.036, 2.518, 0.0], [7.553, 5.036, 0.0], [7.553, 0.0, 0.0], [7.553, 2.518, 0.0], [2.518, 6.294, 0.89], [2.518, 1.259, 0.89], [2.518, 3.777, 0.89], [5.036, 6.294, 0.89], [5.036, 1.259, 0.89], [5.036, 3.777, 0.89], [7.553, 6.294, 0.89], [7.553, 1.259, 0.89], [7.553, 3.777, 0.89], [3.777, 3.777, 1.78], [3.777, 6.294, 1.78], [3.777, 1.259, 1.78], [6.294, 3.777, 1.78], [6.294, 6.294, 1.78], [6.294, 1.259, 1.78], [1.259, 3.777, 1.78], [1.259, 6.294, 1.78], [1.259, 1.259, 1.78], [3.777, 5.036, 2.67], [3.777, 7.553, 2.67], [3.777, 2.518, 2.67], [6.294, 5.036, 2.67], [6.294, 7.553, 2.67], [6.294, 2.518, 2.67], [1.259, 5.036, 2.67], [1.259, 7.553, 2.67], [1.259, 2.518, 2.67], [5.036, 2.518, 3.561], [5.036, 5.036, 3.561], [5.036, 0.0, 3.561], [7.553, 2.518, 3.561], [7.553, 5.036, 3.561], [7.553, 0.0, 3.561], [2.518, 2.518, 3.561], [2.518, 5.036, 3.561], [2.518, 0.0, 3.561], [5.043, 1.259, 4.439], [2.511, 3.778, 4.443], [5.036, 6.295, 4.438], [2.514, 1.26, 4.44], [5.042, 3.777, 4.442], [2.504, 6.291, 4.442], [-0.008, 6.294, 4.475], [7.549, 1.26, 4.478], [7.562, 3.776, 4.481], [3.775, 1.26, 5.281], [3.767, 6.293, 5.284], [3.773, 3.789, 5.283], [6.278, 6.29, 5.362], [6.286, 1.266, 5.373], [1.271, 1.259, 5.373], [1.274, 3.767, 5.389], [6.296, 3.775, 5.37], [1.263, 6.294, 5.378], [3.766, 7.544, 6.122], [3.772, 2.533, 6.11], [3.768, 5.048, 6.144], [6.264, 7.534, 6.27], [6.276, 2.518, 6.294], [6.272, 5.055, 6.285], [1.283, -0.006, 6.298], [1.274, 5.038, 6.308], [1.292, 2.503, 6.317], [4.945, 2.517, 7.071], [4.945, 0.002, 7.095], [4.946, 5.062, 7.108], [7.536, 0.065, 7.097], [2.615, 0.004, 7.146], [2.636, 2.528, 7.138], [2.611, 5.034, 7.155], [7.538, 4.967, 7.118], [0.008, 2.488, 7.24], [4.603, 1.27, 7.824], [4.648, 3.78, 7.916], [3.002, 1.261, 7.946], [4.649, 6.326, 7.967], [2.894, 6.312, 7.977], [2.976, 3.776, 7.989], [7.509, 1.106, 8.099], [7.509, 3.864, 8.107], [6.046, 3.703, 9.286], [0.142, 6.353, 9.521], [1.339, 2.411, 9.709], [3.71, 5.148, 10.08], [4.796, 1.001, 10.168], [6.382, 3.685, 12.161], [5.38, 6.564, 12.541], [3.38, 2.88, 12.402], [7.103, 0.64, 12.356], [1.692, 4.594, 12.459], [2.382, 7.632, 13.035], [0.019, 6.061, 14.722], [1.15, 2.442, 14.712], [3.903, 4.942, 14.666], [5.074, 1.318, 14.67], [2.514, 7.465, 16.136], [6.301, 3.686, 16.431], [0.156, 1.158, 17.893], [1.289, 5.053, 17.863], [3.713, 2.308, 17.831], [4.875, 6.171, 17.868]]}}], "notes_on_the_results": {"notes": ["the search could add or remove atoms at the chemical potentials given, as if from a reservoir, and the interface energy includes what that gained; had the two crystals been their only source, with pure elements left over, the same cells would give 3.57 J/m², or less if those elements reacted in turn"]}, "run_times": ["structure search with the learned potential PET-MAD (192 atoms): 1,369 s on 16 vCPUs (AMD EPYC).", "r²SCAN relaxation in our DFT code (192 atoms): 644 s on 16 vCPUs (Intel Xeon).", "r²SCAN single point in our DFT code (192 atoms): 297 s on 16 vCPUs (AMD EPYC)."]}